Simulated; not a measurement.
{"formula": "La3CSe2", "space_group": "Fddd", "property": "relaxed structure and formation energy", "method": {"name": "r²SCAN+rVV10", "program": "dft"}, "notes": ["A learned potential took the relaxation's first steps, and DFT finished it. No distortion of lower symmetry was looked for, except any that an order of spins or orbitals brings, so the crystal may be unstable against one.", "The hull is built from a list of measured and predicted phases of these elements, in the same method. Most of those were relaxed by a learned potential and then loosely by DFT, which in a few left the potential's cell as it was.", "The states at the Fermi level are averaged over about 0.1 eV.", "A label such as La1 counts that element's sites, in the structure's order.", "Our list of phases has no other structure of this formula, so none was compared."], "structure": {"origin_choice": 2, "cell": {"a": 8.446, "b": 11.831, "c": 24.707}, "sites": [["La", "16e", 0.3385, 0.125, 0.125], ["La", "32h", 0.1088, 0.3593, 0.2153], ["C", "16g", 0.125, 0.125, 0.0406], ["Se", "16g", 0.125, 0.125, 0.3784], ["Se", "16g", 0.125, 0.125, 0.5457]], "relaxed_in": "r²SCAN+rVV10", "before_relaxation": {"source": "a calculated one from the Alexandria database", "space_group": "Fddd", "origin_choice": 2, "cell": {"a": 8.46, "b": 11.875, "c": 24.81}, "sites": [["La", "16e", 0.3384, 0.125, 0.125], ["La", "32h", 0.1086, 0.359, 0.2153], ["C", "16g", 0.125, 0.125, 0.0403], ["Se", "16g", 0.125, 0.125, 0.3784], ["Se", "16g", 0.125, 0.125, 0.5458]]}}, "values": {"formation_energy_eV_per_atom": -1.62, "energy_above_hull_meV_per_atom": 5, "cohesive_energy_eV_per_atom": 5.92, "band_gap_eV": 0.0, "states_at_fermi_level_per_eV_per_atom": 0.32, "unenhanced_sommerfeld_coefficient_mJ_per_K2_per_mol_of_atoms": 0.75, "density_g_per_cm3": 6.31, "volume_Å3_per_atom": 25.72, "magnetic_order": "none", "dimensions_of_bonding": 3, "is_polar": false, "nearest_neighbours_Å": {"La–C": 2.72, "La–Se": 2.98}, "neighbours": {"La1": "2 C at 2.76 Å, 4 Se (2 at 2.98 and 2 at 3.11 Å) and 7 La at 3.61 to 4.05 Å [LaC₂Se₄ octahedron, angles 78 to 98°]", "La2": "2 C at 2.72 and 2.78 Å, 4 Se at 3.01 to 3.16 Å and 7 La at 3.61 to 4.05 Å [LaC₂Se₄ octahedron, angles 81 to 98°]", "C": "6 La (2 at 2.72, 2 at 2.76 and 2 at 2.78 Å)", "Se1": "6 La (2 at 2.98, 2 at 3.05 and 2 at 3.11 Å)", "Se2": "6 La (2 at 3.01, 2 at 3.11 and 2 at 3.16 Å)"}, "lowest_mixture_of_other_formulas": [{"formula": "La6CSe5", "space_group": "C2/m", "share_of_atoms": 0.714, "formation_energy_eV_per_atom": -1.952, "structure_is_by_analogy": true}, {"formula": "La2C2Se", "space_group": "C2/c", "share_of_atoms": 0.179, "formation_energy_eV_per_atom": -1.157, "structure_is_from": "Alexandria"}, {"formula": "La2C", "space_group": "R-3m", "share_of_atoms": 0.107, "formation_energy_eV_per_atom": -0.22, "structure_is_by_analogy": true}], "energy_above_that_mixture_meV_per_atom": 5}, "notes_on_the_results": {"notes": ["Through its 2 C and 4 Se, each La shares edges with 12 La, and corners with 6 La (La–C/Se–La 170 to 177°).", "The formation energy is relative to double hcp La, graphite and trigonal Se.", "The relaxed crystal is itself among the listed phases, one from Alexandria.", "No lower state came from starting with parallel spins."], "on_the_method": {"known_error": "On compounds with a large volume per atom in our tests, it missed measured formation enthalpies by 0.06 eV per atom and volumes by 1.7% on average. Its competing phases and elements may have used any of our builds. Put on one zero, their energies agreed within 0.13 meV per atom in nine of ten, but about one magnetic run in fifty ended in another state."}}, "run_times": {"relaxation_and_ground_state": ["The learned potential PET-MAD, first guess at the structure, which DFT may not use (24 atoms): 24 s on 4 vCPUs (Intel Xeon).", "r²SCAN+rVV10 single point, 5 runs (24 atoms): from 11 s (48 k-points, spin-polarised, light settings) to 30 s (25 k-points, spin-polarised) on 16 vCPUs, summing to 88 s.", "r²SCAN+rVV10 relaxation (24 atoms, 75 k-points, 4 steps): 16 s on 16 vCPUs (AMD EPYC).", "r²SCAN+rVV10 single point with band energies (24 atoms, 96 k-points, bands at 94 k-points): 32 s on 16 vCPUs (AMD EPYC).", "Together these used 38 vCPU-minutes."]}}